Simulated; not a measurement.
{"material": "amorphous SiO₂/largely crystalline HfO₂ with an oxide layer of 75% Ge and 25% Pa", "family": "dipole layers between amorphous silica and largely crystalline hafnia", "design": {"dopant": "Pa", "codopant": "Ge", "share": 75}, "added_cations_1e14_per_cm2": {"Ge": 5.44, "Pa": 1.81}, "method": "Learned potentials made this structure. NEP89 quenched the two films, and PET-MAD relaxed them, and then, with every mass set to 25 u, melted the middle of the stack at 5000 K, held it at 3200 K for 4.5 ps, cooled it to 1400 K in 9 ps and then to 100 K, and relaxed it. r²SCAN at 500 eV (PAW, Γ point, dipole correction) then relaxed it for up to 12 steps, towards 0.12 eV/Å. Atoms tagged 0 stayed where the potentials put them, and those tagged 2 moved as one body. The undoped stacks' and crystalline oxides' values were calculated beforehand in the DFT code, with the same PAW files. A threshold shift is the vacuum step of a blank, which is the same stack with a layer of HfO₂, less this stack's.", "check_against_measurements": "This method missed its check: for six elements, differences between mean shifts were 0.32 V off, where 0.25 was allowed and predicting no change gives 0.44. That supports a large change's direction, and not its size. The other quantities are unchecked. No measured shift was compared for Ge. No measured shift was compared for Pa.", "limits": "There is no silicon channel, gate metal or fixed charge, and the layer was put at the interface by hand. The potentials have no explicit long-range electrostatics. PET-MAD's energies favour large dipoles more than r²SCAN's do, so it probably exaggerates differences between layers. The slab's free faces can set its gap. The melt's height is fixed by an assumed volume for each oxide, which the added thickness mostly repeats.", "note": "This is one small glass. Its step scatters from glass to glass by 0.6 to 1.2 V, depending on the layer, so only the mean of many is a prediction. A state's shares are as the DFT code divides it among the atoms, and another division would give other shares.", "zero_of_the_shifts": "The blank only adds HfO₂ to HfO₂, which should shift nothing, yet its vacuum step lies 0.26 ± 0.05 V from that of the stack with no layer, for an unknown cause. So the zero of these shifts is unsure by about that much, and those from the blank were mostly more negative than the measured ones. This layer's mean shift is negative from the blank and positive from the stack with no layer, so the calculation doesn't show which way it moves a threshold.", "threshold_shift_of_all_cells_V": {"mean": -0.126, "standard_error": 0.066, "cells": 125, "mean_from_the_stack_with_no_layer": 0.135}, "r2SCAN": {"vacuum_step_hafnia_less_silica_eV": -1.026, "slab_gap_eV": 3.255, "highest_filled_state_shares": {"O": 0.95, "Si": 0.0, "Hf": 0.04, "Ge": 0.0, "Pa": 0.0}, "lowest_empty_state_shares": {"O": 0.11, "Si": 0.0, "Hf": 0.02, "Ge": 0.0, "Pa": 0.87}, "threshold_shift_V": -0.977, "largest_force_left_eV_per_angstrom": 0.174, "dopants": {"Ge": {"effective_coordination_number": 3.94, "oxygen_bond_angstrom": 1.75, "share_of_its_oxygens_on_Si": 0.45, "share_of_its_oxygens_on_Hf": 0.4}, "Pa": {"effective_coordination_number": 6.26, "oxygen_bond_angstrom": 2.201, "share_of_its_oxygens_on_Si": 0.08, "share_of_its_oxygens_on_Hf": 0.92}}, "Si_O_Si_bridges": 41, "oxygens_on_one_Si": 14, "O_O_bonds": 0}, "structure_from_the_learned_potentials": {"cell_angstrom": [10.5, 10.5, 30.0], "elements": "O O Si O Si Si Si O O O O Si O O O O O O O Si O Si O Si O Si Si O O Si O Si O O O O O Si O O Si O Si Si O O Si O O O O Si Si O O O Si O Si O O O O O O O O Si O Si Si O Hf O O Hf O Hf O O Hf O Hf O O O O O Hf Hf O O Hf O O O O Hf O O Hf O O O O O O O Hf Hf O O O O Hf O Hf O Hf Hf O O Hf Hf Hf O O Hf O O Hf O Hf O O O O Hf O Hf O O O O O O O Ge Pa O Ge O Pa O O O Ge O O O O O O Ge O O O Ge Ge", "tags": "0111000110110110100101010110110110111100010001011111101100011000100111012211111112222121122112112121121111221221212222211222112122222111221121211111111111111111111111111", "positions_angstrom": [[1.367, 3.552, 9.288], [3.487, 2.903, 10.735], [6.886, 4.852, 9.795], [5.707, 7.762, 12.51], [2.68, 0.043, 7.493], [1.785, 3.06, 7.791], [7.221, 2.867, 6.176], [4.098, 9.408, 13.421], [8.973, 9.066, 11.226], [1.906, 1.447, 7.724], [6.331, 9.885, 11.613], [4.888, 9.165, 12.021], [5.672, 4.278, 8.88], [8.967, 1.951, 16.065], [7.24, 7.528, 15.694], [3.459, 10.0, 8.839], [3.911, 2.221, 15.453], [0.466, 3.497, 6.866], [2.461, 7.602, 8.818], [2.246, 2.027, 15.171], [6.526, 1.433, 5.775], [1.728, 4.96, 15.08], [8.234, 2.994, 7.528], [7.712, 10.018, 10.799], [9.153, 5.465, 6.799], [6.302, 6.308, 12.474], [0.954, 1.073, 12.752], [6.089, 9.77, 7.009], [8.192, 1.067, 11.028], [3.497, 8.931, 14.809], [8.081, 5.749, 9.117], [0.111, 8.939, 11.156], [1.161, 2.303, 11.683], [5.876, 3.805, 6.389], [2.168, 1.062, 13.854], [0.641, 7.435, 11.656], [6.058, 5.526, 11.05], [1.92, 3.452, 10.81], [10.291, 7.312, 8.112], [7.688, 7.738, 7.587], [4.943, 3.433, 7.7], [6.065, 10.297, 15.16], [8.811, 6.591, 7.919], [9.366, 3.856, 6.646], [3.839, 0.305, 6.345], [3.878, 8.412, 10.952], [5.399, 0.698, 6.741], [10.173, 4.932, 12.039], [2.029, 4.979, 11.374], [1.048, 7.094, 20.095], [1.467, 5.898, 13.768], [0.958, 5.91, 12.213], [7.513, 2.47, 11.411], [5.242, 8.067, 8.799], [7.757, 3.581, 10.289], [1.648, 1.726, 16.619], [3.756, 8.474, 9.37], [8.5, 3.417, 5.257], [6.584, 8.789, 8.176], [4.038, 0.311, 11.471], [1.601, 3.415, 14.606], [1.533, 9.385, 7.196], [3.312, 3.668, 7.489], [7.314, 9.8, 9.225], [5.888, 2.303, 11.558], [0.505, 9.265, 9.589], [5.182, 1.82, 7.932], [0.779, 8.57, 15.801], [7.509, 2.052, 18.534], [4.459, 1.761, 11.226], [1.046, 8.33, 8.375], [0.8, 10.124, 12.038], [8.427, 9.718, 23.209], [4.929, 0.653, 24.736], [8.464, 4.201, 21.07], [4.515, 3.89, 16.749], [8.516, 1.672, 20.76], [4.728, 0.232, 19.407], [6.211, 2.909, 16.177], [6.585, 9.829, 19.357], [10.344, 2.97, 20.527], [10.175, 5.586, 22.927], [1.423, 4.467, 23.213], [3.177, 0.33, 22.924], [3.176, 5.577, 22.918], [5.081, 1.795, 20.629], [10.177, 0.335, 22.916], [4.728, 4.35, 21.082], [9.213, 6.139, 16.021], [6.677, 7.053, 24.309], [1.425, 0.652, 24.737], [6.552, 4.301, 19.27], [3.043, 8.098, 20.54], [1.422, 3.094, 24.687], [5.288, 0.873, 17.624], [10.424, 4.594, 19.169], [4.922, 3.095, 24.691], [8.446, 0.273, 19.145], [3.175, 3.051, 22.731], [8.556, 7.073, 20.736], [6.865, 2.803, 20.596], [8.424, 5.906, 24.743], [10.196, 9.666, 19.071], [3.468, 10.152, 15.894], [1.946, 8.52, 14.675], [1.567, 4.145, 21.086], [10.176, 8.308, 22.73], [6.676, 8.307, 22.726], [4.949, 5.635, 19.482], [10.177, 7.056, 24.315], [4.926, 5.904, 24.732], [3.176, 6.594, 18.962], [10.177, 3.059, 22.729], [0.289, 10.13, 16.055], [3.177, 7.05, 24.306], [3.176, 8.303, 22.722], [10.178, 1.802, 24.311], [6.678, 0.334, 22.919], [6.677, 1.8, 24.314], [3.167, 2.979, 20.537], [8.412, 9.548, 21.027], [8.428, 0.652, 24.737], [1.426, 9.717, 23.208], [3.177, 1.8, 24.315], [10.178, 8.428, 20.683], [10.153, 1.73, 18.762], [8.426, 8.347, 24.682], [1.244, 6.287, 18.266], [4.926, 8.345, 24.68], [8.428, 3.094, 24.685], [4.926, 4.462, 23.212], [6.677, 5.582, 22.921], [8.427, 4.469, 23.214], [1.419, 1.69, 20.582], [6.596, 6.887, 19.075], [10.034, 7.72, 15.236], [1.428, 8.346, 24.681], [4.928, 9.716, 23.208], [4.793, 9.475, 21.086], [6.626, 8.25, 20.623], [1.428, 5.905, 24.738], [9.621, 6.802, 17.943], [6.671, 3.055, 22.734], [3.114, 9.5, 19.056], [8.136, 9.913, 17.251], [3.186, 5.01, 15.772], [4.851, 7.056, 20.891], [4.858, 0.72, 16.009], [1.389, 0.556, 18.531], [3.824, 4.026, 18.609], [7.444, 9.372, 15.783], [0.696, 5.401, 16.299], [8.43, 5.546, 19.24], [1.38, 7.984, 17.195], [8.018, 3.137, 12.789], [1.454, 9.381, 21.149], [8.748, 4.712, 12.988], [10.16, 1.374, 13.677], [8.515, 9.901, 14.5], [3.175, 1.608, 18.93], [4.383, 7.745, 15.471], [7.916, 6.208, 12.612], [5.576, 5.58, 16.798], [9.591, 0.62, 15.145], [9.016, 4.771, 14.668], [5.751, 5.645, 13.918], [8.342, 4.503, 17.2], [7.757, 2.835, 16.966], [5.671, 6.618, 15.397]]}, "structure_after_r2SCAN": {"cell_angstrom": [10.5, 10.5, 30.0], "elements": "O O Si O Si Si Si O O O O Si O O O O O O O Si O Si O Si O Si Si O O Si O Si O O O O O Si O O Si O Si Si O O Si O O O O Si Si O O O Si O Si O O O O O O O O Si O Si Si O Hf O O Hf O Hf O O Hf O Hf O O O O O Hf Hf O O Hf O O O O Hf O O Hf O O O O O O O Hf Hf O O O O Hf O Hf O Hf Hf O O Hf Hf Hf O O Hf O O Hf O Hf O O O O Hf O Hf O O O O O O O Ge Pa O Ge O Pa O O O Ge O O O O O O Ge O O O Ge Ge", "tags": "0111000110110110100101010110110110111100010001011111101100011000100111012211111112222121122112112121121111221221212222211222112122222111221121211111111111111111111111111", "positions_angstrom": [[1.367, 3.552, 9.288], [3.494, 2.893, 10.743], [6.912, 4.821, 9.797], [5.713, 7.734, 12.471], [2.68, 0.043, 7.493], [1.785, 3.06, 7.791], [7.221, 2.867, 6.176], [4.153, 9.427, 13.434], [8.956, 9.038, 11.205], [1.906, 1.447, 7.724], [6.33, 9.87, 11.61], [4.896, 9.146, 12.018], [5.672, 4.278, 8.88], [8.908, 2.138, 15.887], [7.13, 7.628, 15.626], [3.459, 10.0, 8.839], [3.887, 2.29, 15.08], [0.466, 3.497, 6.866], [2.461, 7.602, 8.818], [2.197, 2.132, 15.043], [6.526, 1.433, 5.775], [1.704, 5.014, 14.972], [8.234, 2.994, 7.528], [7.707, 10.01, 10.801], [9.153, 5.465, 6.799], [6.331, 6.294, 12.546], [0.86, 1.108, 12.677], [6.089, 9.77, 7.009], [8.194, 1.053, 11.045], [3.429, 8.973, 14.773], [8.081, 5.749, 9.117], [0.091, 8.948, 11.136], [1.131, 2.329, 11.623], [5.876, 3.805, 6.389], [2.031, 1.082, 13.81], [0.662, 7.462, 11.581], [6.19, 5.47, 11.123], [1.935, 3.462, 10.794], [10.291, 7.312, 8.112], [7.688, 7.738, 7.587], [4.943, 3.433, 7.7], [5.99, 10.423, 15.208], [8.811, 6.591, 7.919], [9.366, 3.856, 6.646], [3.839, 0.305, 6.345], [3.869, 8.408, 10.953], [5.399, 0.698, 6.741], [10.14, 5.02, 11.839], [2.058, 4.989, 11.336], [0.976, 7.468, 19.923], [1.451, 5.955, 13.663], [0.962, 5.94, 12.111], [7.525, 2.467, 11.397], [5.242, 8.067, 8.799], [7.77, 3.519, 10.219], [1.806, 1.897, 16.576], [3.756, 8.474, 9.37], [8.5, 3.417, 5.257], [6.584, 8.789, 8.176], [4.045, 0.308, 11.469], [1.465, 3.477, 14.499], [1.533, 9.385, 7.196], [3.312, 3.668, 7.489], [7.314, 9.8, 9.225], [5.901, 2.294, 11.551], [0.505, 9.265, 9.589], [5.182, 1.82, 7.932], [0.687, 8.8, 15.65], [7.398, 2.358, 18.259], [4.467, 1.758, 11.247], [1.046, 8.33, 8.375], [0.754, 10.149, 11.996], [8.361, 10.167, 22.975], [4.863, 1.103, 24.502], [8.4, 4.638, 20.836], [4.468, 3.83, 16.65], [8.424, 2.087, 20.538], [4.685, 0.638, 19.229], [6.235, 3.305, 15.826], [6.484, 10.208, 19.04], [10.239, 3.362, 20.317], [10.108, 6.035, 22.693], [1.356, 4.916, 22.979], [3.111, 0.779, 22.69], [3.109, 6.026, 22.684], [5.064, 2.174, 20.443], [10.111, 0.784, 22.682], [4.686, 4.763, 20.85], [9.246, 6.27, 15.771], [6.611, 7.502, 24.075], [1.359, 1.101, 24.503], [6.514, 4.657, 19.042], [2.971, 8.452, 20.303], [1.356, 3.543, 24.453], [4.934, 1.622, 17.371], [10.317, 4.943, 18.949], [4.856, 3.545, 24.457], [8.384, 0.643, 18.913], [3.108, 3.501, 22.497], [8.456, 7.497, 20.459], [6.787, 3.214, 20.417], [8.358, 6.355, 24.509], [10.107, 9.992, 18.844], [3.418, 10.18, 15.881], [1.872, 8.656, 14.544], [1.496, 4.582, 20.847], [10.109, 8.758, 22.496], [6.61, 8.756, 22.492], [4.864, 5.987, 19.15], [10.11, 7.505, 24.081], [4.86, 6.353, 24.498], [3.073, 6.918, 18.752], [10.111, 3.508, 22.495], [0.222, 10.373, 15.838], [3.111, 7.5, 24.072], [3.11, 8.752, 22.488], [10.111, 2.251, 24.077], [6.612, 0.784, 22.685], [6.611, 2.249, 24.08], [3.095, 3.406, 20.368], [8.325, 9.975, 20.775], [8.361, 1.102, 24.503], [1.36, 10.166, 22.974], [3.11, 2.25, 24.081], [10.091, 8.796, 20.464], [10.092, 2.039, 18.586], [8.359, 8.797, 24.448], [1.16, 6.552, 18.12], [4.859, 8.794, 24.446], [8.362, 3.543, 24.45], [4.859, 4.912, 22.978], [6.611, 6.031, 22.687], [8.36, 4.918, 22.98], [1.277, 2.1, 20.456], [6.53, 7.264, 18.814], [9.961, 7.934, 15.058], [1.362, 8.795, 24.447], [4.861, 10.166, 22.974], [4.762, 9.896, 20.872], [6.545, 8.637, 20.361], [1.362, 6.354, 24.504], [9.546, 7.046, 17.675], [6.605, 3.504, 22.499], [3.125, 9.832, 18.839], [8.139, 10.1, 17.083], [3.187, 4.942, 15.599], [4.785, 7.462, 20.576], [4.699, 0.849, 15.853], [1.323, 0.843, 18.54], [3.721, 4.284, 18.488], [7.382, 9.453, 15.692], [0.75, 5.607, 16.188], [8.311, 5.918, 18.997], [1.265, 8.26, 17.064], [8.0, 3.209, 12.747], [1.38, 9.834, 20.854], [8.837, 4.722, 12.937], [10.013, 1.456, 13.486], [8.357, 10.03, 14.351], [3.063, 1.882, 18.964], [4.215, 7.735, 15.456], [7.933, 6.231, 12.834], [5.368, 5.698, 16.858], [9.436, 0.759, 14.978], [9.396, 4.75, 14.543], [5.694, 5.679, 13.965], [8.281, 4.793, 16.964], [7.711, 3.122, 16.693], [5.561, 6.671, 15.42]]}, "run_times": ["melt and quench of 2 cells with the learned potential PET-MAD, 64 runs (169 atoms): 3,075 to 6,263 s each on 4 vCPUs (AMD EPYC, Intel Xeon).", "r²SCAN relaxation, 128 runs (169 atoms): 196 to 2,552 s each on 16 vCPUs (AMD EPYC, Intel Xeon).", "HSE06 single point, 4 runs (169 atoms): 433 to 587 s each on 16 vCPUs (AMD EPYC)."]}